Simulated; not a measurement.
{"step": "cyclo[C(CHCH3)CHCHCHCH]* → cyclo[C(CCH3)CHCHCHCH]* + H*", "face": "CoSi₂(110)", "about": "Part of a network of reactions for the thermal atomic layer deposition of CoSi2 on itself. The slab was cut from the crystal at rev-vdW-DF2's lattice (a = 5.349 Å), and is 7.6 Å thick, with its lowest 60% of atoms held and Co and Si outermost. In rev-vdW-DF2 its surface energy is 16% above that of the lowest face that was tried, (111), at chemical potentials midway between those of the film's equilibria with its two neighbouring solids. In rev-vdW-DF2's tests of this slab with Cl, CO and an adatom, a finer k-mesh than the energies' moved an energy of adsorption by up to 0.03 eV (1.8%), a wider cell (where the site was the same) by 0.02 eV (1.3%), and more held layers by 0.03 eV (1.8%), where the percentages are of those energies' mean size.", "method": "Plane-wave PAW DFT in our DFT code. rev-vdW-DF2 made the structures and vibrations, from starts that learned potentials proposed, and r²SCAN+rVV10, optB88-vdW and RPBE are single points on those structures. optB88-vdW is close kin to rev-vdW-DF2, so their agreement shows little, and RPBE has no dispersion, so it binds large fragments too weakly. A star marks what is adsorbed. Each fragment is alone in its cell on a clean face, where a film that grows is crowded and rough. Energies are electronic, with no zero-point energy unless they say so. The slab is Co30Si60, with its lowest 54 atoms held, in a cell of 1.21 nm² by 25 Å, with a dipole correction. Its k-mesh is 2×2 shifted for structures and 3×3 shifted for energies, which are extrapolated from a Gaussian smearing of 0.2 eV. Each energy had a search for lower electronic states. rev-vdW-DF2's also tested for a magnet, and the other methods have spin only where it found one. Wavenumbers are with the slab held still, so by the reduced mass the stretch of a bond to one of its atoms is too low, by up to about half where that atom is much the lighter. Reactants and products are each at their lowest found, and apart, from runs that aren't among those timed here. Free molecules and solids were relaxed in rev-vdW-DF2 too, in cells and meshes of their own, and each method has one cutoff for them and the slab. Atoms count as bonded within 1.22 times the sum of their covalent radii plus 0.1 Å, and hollows of different stacking aren't told apart.", "search": "The learned potential PET-MAD began 18 scans and 40 guesses with the bonds half made, and refined the lowest, which it also tried at 24 other places. Another learned potential climbed from 32 copies of the lowest tops. DFT tried 3 of the lowest paths, and a lower one may exist. Moves between sites and conformers are taken to be faster than the step. One calculator jumped between all these structures, which is the likely cause of any warning on its trajectory's energy.", "known_errors": ["Against 15 barriers of small molecules on Ru, Rh, Ir and NiAl, derived from measurements (three are those of functionals that match molecular beams, one of them RPBE), the mean absolute error was 0.41 eV (46% of the mean size) in rev-vdW-DF2, 0.50 (55%) in r²SCAN+rVV10, 0.35 (39%) in optB88-vdW and 0.16 (18%) in RPBE. On average rev-vdW-DF2 put the 7 from the gas 0.56 eV (77%) too low, the 5 splittings on the surface 0.29 eV (31%) too low and the 3 recombinations 0.28 eV (22%) too high. In rev-vdW-DF2, 29 differences between them of over 0.2 eV (0.87 on average) were 58% off, and 86% had the right sign. So rev-vdW-DF2 missed our pass mark (0.2 eV and 25%, with differences under 50% off and 85% right in sign). RPBE met it. Trends between faces are barely tested. No measured case had a halogen, a precursor or a large ligand, or was on Mo or a silicide.", "A random 162 steps were searched again on PET-MAD alone, about three times as hard and from another seed. In rev-vdW-DF2 its top was over 0.1 eV lower (about 14% of a typical barrier) in 24, and that much higher in 11. Only 10 of the lower ones were converged saddles that lead to the products, and those were at most 0.5 eV lower.", "As a test of the program alone, VASP made r²SCAN+rVV10 single points on the same structures for 1099 steps of smaller fragments without spin. Its barriers differed from our DFT code's by a mean 0.004 eV (0.6% of their mean size), and by at most 0.03."], "outcome": "The top is a saddle that was converged on DFT's forces, with a negative curvature along its mode. DFT relaxations from its two sides gave the structures before and after it. Those could stop at 0.05 eV/Å, so either may be a shelf and no true minimum.", "top_above_the_reactants_eV": {"rev-vdW-DF2": 1.08, "r²SCAN+rVV10": 1.05, "optB88-vdW": 1.19, "RPBE": 1.15, "range": "0.14 eV, 13% of their mean size (0.14 eV without RPBE)"}, "top_above_the_free_molecule_eV": {"rev-vdW-DF2": -1.14, "r²SCAN+rVV10": -1.54, "optB88-vdW": -0.96, "RPBE": 0.61, "range": "2.15 eV, 202% of their mean size (0.58 eV without RPBE)", "signs": "differ, but only by RPBE's"}, "reaction_energy_eV": {"rev-vdW-DF2": 0.05, "r²SCAN+rVV10": -0.06, "optB88-vdW": 0.06, "RPBE": 0.1, "range": "0.16 eV, of values near zero (0.12 eV without RPBE)", "signs": "differ"}, "rates": {"about": "By transition-state theory, at kT/h over the highest in free energy of the top and the two sides, with no tunnelling, diffusion or count of equivalent paths. Where two fragments meet, a constant is per site, and is to be multiplied by both coverages. The adsorbate's atoms vibrate harmonically on a rigid slab, with imaginary modes and those under 50 cm⁻¹ raised to that, which understates the entropy of what is loosely bound.", "°C": [200, 300, 400], "forward": {"rev-vdW-DF2_zero_point_change_to_the_top_eV": -0.17, "rev-vdW-DF2_prefactor_over_the_top_at_300_°C_per_s": "4.1e+13", "log10_rate_constant_per_s": {"rev-vdW-DF2": [3.7, 5.6, 6.9], "r²SCAN+rVV10": [4.1, 5.8, 7.1], "optB88-vdW": [2.6, 4.6, 6.1], "RPBE": [3.1, 5.0, 6.4], "range": [1.5, 1.2, 1.0], "range_without_RPBE": [1.5, 1.2, 1.0]}}, "backward": {"rev-vdW-DF2_zero_point_change_to_the_top_eV": 0.04, "rev-vdW-DF2_prefactor_over_the_top_at_300_°C_per_s": "2.2e+13", "log10_rate_constant_per_s": {"rev-vdW-DF2": [1.8, 3.9, 5.3], "r²SCAN+rVV10": [1.0, 3.2, 4.8], "optB88-vdW": [0.9, 3.1, 4.7], "RPBE": [1.7, 3.8, 5.3], "range": [0.9, 0.8, 0.6], "range_without_RPBE": [0.9, 0.8, 0.6]}}, "from_the_gas": {"about": "Of an ideal gas that is trapped at every collision, and then either leaves or takes this step, on 15 sites a nm².", "collisions_per_site_and_s_at_10_Pa": [8400.0, 7600.0, 7100.0], "log10_chance_per_collision": {"rev-vdW-DF2": [0.0, 0.0, 0.0], "r²SCAN+rVV10": [0.0, 0.0, 0.0], "optB88-vdW": [0.0, 0.0, 0.0], "RPBE": [-11.8, -10.8, -10.0], "range": [11.8, 10.8, 10.0], "range_without_RPBE": [0.0, 0.0, 0.0]}}}, "in_rev-vdW-DF2": {"apart": {"cyclo[C(CHCH3)CHCHCHCH]*": "C to 1 Co (×2); C to 1 Si (×4)", "cyclo[C(CCH3)CHCHCHCH]*": "C to 2 Si; C to 1 Co (×2); C to 1 Si (×2)", "H*": "H to 1 Co and 1 Si"}, "along_the_path": {"before": {"eV_against_the_top_on_the_structures_mesh": -0.67, "parting_C5–H6_Å": 1.14, "bonded": "C to 1 Si (×2); C to 1 Co (×2)"}, "top": {"eV_against_the_top_on_the_structures_mesh": 0.0, "parting_C5–H6_Å": 1.89, "bonded": "C to 1 Co and 1 Si; H to 1 Co; C to 1 Co (×2); C to 1 Si"}, "after": {"eV_against_the_top_on_the_structures_mesh": -0.29, "parting_C5–H6_Å": 2.92, "bonded": "C to 1 Co and 1 Si; H to 1 Co and 1 Si; C to 1 Co; C to 1 Si"}}, "at_the_top": {"bonds_to_the_slab_Å": {"C5–Si(s)": [1.88], "C5–Co(s)": [2.14], "H6–Co(s)": [1.5], "C10–Co(s)": [2.36], "C12–Co(s)": [2.12], "C14–Si(s)": [1.99]}, "own_bonds_Å": {"C1–C5": 1.53, "C5–C7": 1.48, "C7–C8": 1.37, "C8–C10": 1.46, "C10–C12": 1.42, "C7–C14": 1.49, "C12–C14": 1.5}, "bader_charge_e": -1.47, "bader_charges_e": {"C1": 0.04, "C5": -0.73, "C7": -0.01, "C8": -0.09, "C10": -0.14, "C12": -0.14, "C14": -0.52}, "work_function_eV": {"clean": 5.09, "with_it": 4.45}, "d_band_centre_of_the_bonded_atoms_when_clean_eV": -1.17, "largest_move_of_a_slab_atom_Å": 0.24, "wavenumbers_cm-1": "524i 114 140 145 165 216 223 264 312 353 433 446 542 571 666 708 761 782 798 850 889 903 941 979 995 1015 1044 1051 1151 1204 1232 1300 1338 1353 1417 1426 1492 1920 2910 2969 2994 2994 3072 3096 3110", "structure_Å": "C1 0.00 0.00 2.79; H2 -0.46 0.65 3.55; H3 -0.73 -0.78 2.52; H4 0.87 -0.49 3.25; C5 0.44 0.82 1.57; H6 -1.12 1.88 1.58; C7 1.53 1.76 1.89; C8 1.51 3.12 2.07; H9 0.62 3.75 2.18; C10 2.88 3.62 2.10; H11 3.16 4.61 2.48; C12 3.78 2.52 2.07; H13 4.74 2.52 2.58; C14 2.94 1.29 1.87; H15 3.17 0.40 2.46; Co(s) -1.05 1.41 0.15; Si(s) 0.77 -0.08 -0.04; Co(s) 4.10 3.28 0.12; Si(s) 3.52 0.93 0.00"}}, "notes": ["No barrier was sought between the gas and its adsorbed state."], "doubts": ["Some of these results are doubtful; see the notes after them."], "notes_on_the_results": {"doubts": ["cyclo[C(CCH3)CHCHCHCH]* moves distant atoms of the slab by up to 0.45 Å, so its energy may include a change of the face itself."]}, "run_times": ["a search for a fragment's poses with the learned potential PET-MAD (105 atoms): 917 s on 16 vCPUs (Intel Xeon).", "a search for a step's saddles with the learned potential PET-MAD (105 atoms): 1,085 s on 16 vCPUs (AMD EPYC).", "rev-vdW-DF2 search for a saddle and its ends in our DFT code, with the learned potential PET-MAD choosing the steps (105 atoms): 1,112 s on 16 vCPUs (Intel Xeon).", "rev-vdW-DF2 relaxation of a slab in our DFT code (90 atoms): 25 s on 16 vCPUs (AMD EPYC).", "rev-vdW-DF2 single point on a slab in our DFT code, with a search for lower electronic states, 3 runs (90 to 105 atoms): 59 to 470 s each on 16 vCPUs (AMD EPYC, Intel Xeon).", "r²SCAN+rVV10 single point on a slab in our DFT code, with a search for lower electronic states, 2 runs (90 to 105 atoms): 132 to 156 s each on 16 vCPUs (AMD EPYC).", "optB88-vdW single point on a slab in our DFT code, with a search for lower electronic states, 2 runs (90 to 105 atoms): 111 to 154 s each on 16 vCPUs (Intel Xeon).", "RPBE single point on a slab in our DFT code, with a search for lower electronic states, 2 runs (90 to 105 atoms): 38 to 127 s each on 16 vCPUs (AMD EPYC, Intel Xeon).", "searches for saddles and their ends with a learned potential, and not DFT (105 atoms): 20 s on one shared H100.", "rev-vdW-DF2 force constants of an adsorbate by finite differences in our DFT code, 3 runs (105 atoms): 457 to 1,661 s each on 16 vCPUs (AMD EPYC, Intel Xeon)."]}